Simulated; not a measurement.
{"material": "amorphous HfAl₂O₅", "defect": "interstitial Na", "method": "These results are calculated by density functional theory, in the hybrid HSE06 unless a key names another functional. The film is modelled by 6 periodic cells, with no surface, which were chosen from 8 for a low energy and a wide gap. First the learned potential PET-MAD-S 1.6 quenched them from the melt at about 70 K/ps, with springs to keep hot anions from pairing. r²SCAN then aged each by keeping whichever of over 100 local disturbances lowered it, and r²SCAN+rVV10 relaxed it to zero stress. Plain r²SCAN then relaxed its atoms once more. Each site is a random hollow of a cell. The film only relaxes about the defect, and isn't melted or annealed with it, so an impurity that was there during growth may be bonded otherwise. The search can move the defect by a bond or more, and to another place at each charge. Our plane-wave PAW DFT code relaxed each charge at fixed volume and spin, first in r²SCAN (500 eV) from distorted starts and from the neighbouring charges' structures, and then in HSE06 (450 eV) from the best of those, at the k-point (¼, ¼, ¼), with Γ too for the band edges. Spin–orbit coupling and zero-point motion are left out. Charged cells have Kumagai and Oba's correction, and vertical levels that of Gake et al., both in our own code, with the film's dielectric constants from perturbation theory in r²SCAN, at Γ in one to three of its cells.", "known_error": "In our tests, mostly on vacancies, H and main-group guests in oxides and nitrides, a site's thermodynamic level in HSE06 moved by 0.05 eV in VASP at the same structures (root mean square), by 0.2 in a cell four times as large, and by 0.2 with 60% more starts, which moved a mean of six sites by 0.1. Most hardly moved, and a few by 1 eV or more. Those starts moved HSE06's vertical levels by 0.4 eV, and formation energies in both HSE06 and r²SCAN by 0.2, apart from two sites in Si₃N₄. Where we compared them, HSE06's gaps of such cells lay from about 1.5 eV under measured ones (SiO₂ and AlN) to about 1 over (Nb₂O₅), so whether a level near an edge is in a real film's gap isn't settled.", "check_against_measurements": "In HSE06, eleven vertical levels in amorphous oxides were 0.9 eV from measured absorption, photoemission and detrapping energies (root mean square), which misses our bar of 0.6, though an absorption also has the attraction that these leave out. The error in a change was 1.2 eV, against 2.1 for predicting none. HSE06's thermodynamic levels in two silicate glasses failed against redox potentials in melts: under 80% of pairs were in order, and changes were worse than predicting none. A melt compensates each charge and these cells don't, and the errors follow the defect's charge, by about 1 eV for each unit.", "definitions": "A level is the Fermi level at which two relaxed charges are equal in energy, whatever barrier lies between them. A vertical level keeps the atoms of its first charge, and has no attraction between electron and hole. Each method's edges are its own highest filled and lowest empty levels of the same cell with nothing added. They can be tail states, and they and the film's own traps can lie on the miscoordinated atoms that a fast quench leaves. U is the level at which a charge gains an electron less that at which it loses one. It is given only at sites where every carrier is on or beside the defect, and the spin on the Na changes in both steps with no bond between anions made or broken, so its mean needn't be the difference of the mean levels. A carrier counts as spread if under about half of it lies in a sphere of 15 atoms' volume. So small a cell can't hold a shallow, hydrogen-like state. A state with no unpaired electron is spin-restricted. Each method has its own state of each charge, which is the lowest that it found, except that one with a spread carrier has to be 0.7 eV lower to count, and one with a carrier trapped elsewhere 0.5 eV. Charges that weren't tried can be lower, as the film itself can trap further carriers. A bond is any contact within 0.45 Å of the covalent radii's sum that no third atom bridges at over 80°. Formation energies have the Fermi level at the method's own valence edge, and exchange atoms with bcc Na. They leave out what the glass itself gained, where undoing the defect shows a gain. If the Na held all the change, its formal valence would be the charge. An atom's spin or share is that in its Voronoi cell.", "charges_tried": ["+1", "0"], "site": "4 of 6", "place_angstrom": [6.56, 9.44, 1.71], "the_host_cells_atoms_by_number_of_bonds_in_r2scan": {"Al": {"4": 11, "5": 14, "6": 3}, "Hf": {"5": 1, "6": 5, "7": 7, "8": 1}, "O": {"3": 56, "4": 14}}, "structure_before_relaxing_made_from_the_r2scan_host": {"lattice_angstrom": [[10.934, -0.14, -0.253], [-0.141, 10.723, 0.307], [-0.256, 0.307, 10.741]], "positions_angstrom": {"Al1": [0.9, 2.64, 5.91], "Al2": [6.84, 1.38, 4.79], "Al3": [3.0, 7.56, 7.32], "Al4": [10.13, 5.94, 3.9], "Al5": [8.46, 6.09, 8.1], "Al6": [3.9, 10.09, 0.85], "Al7": [1.89, 6.0, 2.63], "Al8": [7.35, 5.9, 5.12], "Al9": [3.39, 3.3, 1.44], "Al10": [8.33, 7.01, 1.86], "Al11": [2.04, 9.38, 3.43], "Al12": [5.08, 3.22, 9.23], "Al13": [4.95, 5.26, 10.71], "Al14": [5.94, 6.22, 2.27], "Al15": [8.97, 0.22, 1.01], "Al16": [9.82, 8.04, 5.86], "Al17": [10.55, 1.04, 7.69], "Al18": [1.89, 9.73, 9.58], "Al19": [10.2, 8.96, 8.16], "Al20": [4.28, 7.53, 0.59], "Al21": [4.8, 0.83, 2.6], "Al22": [3.01, 4.69, 5.43], "Al23": [5.06, 3.91, 3.64], "Al24": [5.84, 6.25, 7.98], "Al25": [6.7, 0.94, -0.03], "Al26": [0.56, 5.75, 6.93], "Al27": [4.24, 2.04, 6.36], "Al28": [8.37, 3.32, 3.87], "Hf29": [4.0, 7.22, 4.4], "Hf30": [5.2, 9.39, 6.72], "Hf31": [0.33, 3.38, 2.32], "Hf32": [2.12, 2.41, 9.11], "Hf33": [7.44, 0.82, 7.65], "Hf34": [1.56, 6.05, 10.22], "Hf35": [10.25, 0.5, 3.95], "Hf36": [8.27, 3.82, 0.59], "Hf37": [10.69, 8.16, 0.79], "Hf38": [6.69, 8.68, 10.14], "Hf39": [0.94, 0.61, 0.81], "Hf40": [10.09, 3.58, 8.93], "Hf41": [7.44, 9.19, 4.22], "Hf42": [1.86, 10.45, 6.56], "O43": [3.47, 10.21, 2.67], "O44": [1.66, 6.58, 8.1], "O45": [9.22, 10.41, 8.23], "O46": [0.13, 1.85, 9.86], "O47": [1.21, 11.11, 8.51], "O48": [4.93, 4.64, 1.82], "O49": [6.63, 3.05, 3.89], "O50": [6.11, 0.31, 3.58], "O51": [8.25, 7.4, 5.01], "O52": [1.39, 4.44, 6.02], "O53": [7.1, 5.65, 6.84], "O54": [1.16, 10.37, 4.58], "O55": [1.91, 2.19, 1.54], "O56": [6.97, 10.4, 6.09], "O57": [7.01, 7.81, 2.64], "O58": [2.44, 1.8, 5.98], "O59": [3.19, 5.27, 3.77], "O60": [5.22, 0.73, 0.87], "O61": [6.11, 3.84, 10.69], "O62": [9.22, 3.45, 2.39], "O63": [10.06, 10.07, 0.39], "O64": [6.19, 1.78, 9.06], "O65": [8.75, 7.68, 0.3], "O66": [9.27, 7.61, 7.56], "O67": [0.29, 8.8, 9.83], "O68": [1.02, 6.71, 1.07], "O69": [3.43, 6.35, 10.47], "O70": [-0.01, 1.0, 6.14], "O71": [8.74, 4.92, 4.53], "O72": [2.76, 9.15, 8.17], "O73": [6.19, 1.91, 6.39], "O74": [0.29, 9.06, 6.97], "O75": [4.41, 7.23, 2.35], "O76": [7.53, 10.19, 0.2], "O77": [0.53, 2.8, 7.7], "O78": [6.3, 9.81, 8.47], "O79": [2.5, 0.6, 10.35], "O80": [4.18, 0.24, 6.24], "O81": [8.42, 4.79, 9.39], "O82": [3.49, 6.19, 6.14], "O83": [5.21, 9.02, 0.2], "O84": [3.61, 3.36, 10.44], "O85": [7.11, 7.07, 8.9], "O86": [5.04, 4.98, 8.83], "O87": [10.49, 1.15, 1.88], "O88": [10.36, 3.62, 0.23], "O89": [-0.1, 6.77, 5.61], "O90": [3.15, 8.67, 5.77], "O91": [0.32, 2.59, 4.22], "O92": [8.98, 2.14, 7.96], "O93": [8.61, 1.71, 4.59], "O94": [10.08, 5.15, 7.61], "O95": [7.62, 5.42, 1.79], "O96": [0.99, 9.52, 2.05], "O97": [8.11, 1.76, 0.65], "O98": [5.64, 8.34, 5.02], "O99": [4.2, 2.47, 2.83], "O100": [4.32, 3.54, 5.32], "O101": [2.15, 4.62, 1.44], "O102": [9.31, 9.54, 5.07], "O103": [4.77, 7.62, 7.74], "O104": [9.88, 7.18, 2.62], "O105": [5.92, 6.62, 0.36], "O106": [5.86, 5.68, 4.08], "O107": [2.15, 7.62, 3.52], "O108": [1.23, 4.25, 9.55], "O109": [3.85, 2.57, 8.04], "O110": [8.52, 10.3, 2.91], "O111": [0.46, 5.19, 3.32], "O112": [2.63, 8.92, 11.02], "Na113": [6.56, 9.44, 1.71]}}, "gap_in_hse06_ev": 5.54, "gap_in_r2scan_ev": 4.41, "levels": [{"charges": "+1/0", "above_valence_edge_in_hse06_ev": 4.68, "below_conduction_edge_in_hse06_ev": 0.85, "above_valence_edge_in_r2scan_ev": 3.8, "notes_on_hse06": ["Here a carrier lies mainly on the film's atoms beyond the defect's first neighbours at charge 0, in a trap that the film has anyway or that the defect made."]}], "states_in_hse06": [{"charge": "+1", "unpaired_electrons": 0, "lowest_of_the_charges_tried_at_fermi_levels": "below 4.68 eV", "formation_energy_in_r2scan_ev": -2.89, "correction_included_in_hse06_ev": 0.25, "bonds_of_the_added_Na": "O at 2.15, O at 2.22, O at 2.33, O at 2.35, O at 2.38, O at 2.60, O at 2.71, O at 2.75 Å", "unpaired_electrons_tried_in_either_method": [0], "starts": {"HSE06": 1, "r²SCAN": 7}, "largest_force_ev_per_angstrom": 0.044, "relaxed_positions_of_atoms_that_moved_over_0.15_angstrom": {"Al21": [4.67, 0.92, 2.59], "Hf41": [7.58, 9.09, 4.43], "O50": [5.94, 0.35, 3.58], "O51": [8.36, 7.32, 5.08], "O76": [7.42, 10.17, 0.35], "O110": [8.41, 10.28, 3.01], "Na113": [6.07, 9.54, 2.16]}}, {"charge": "0", "unpaired_electrons": 1, "carriers": "some trapped elsewhere in the film", "lowest_of_the_charges_tried_at_fermi_levels": "above 4.68 eV", "formation_energy_in_r2scan_ev": 0.91, "bonds_of_the_added_Na": "O at 2.15, O at 2.20, O at 2.33, O at 2.34, O at 2.38, O at 2.55, O at 2.74, O at 2.76 Å", "atoms_with_most_spin": [{"atom": "Hf34", "spin": 0.35, "from_the_added_atom_angstrom": 6.4, "bonds": "O at 1.97, O at 1.97, O at 2.06, O at 2.25, O at 2.28 Å"}, {"atom": "Hf37", "spin": 0.17, "from_the_added_atom_angstrom": 5.1, "bonds": "O at 2.03, O at 2.05, O at 2.08, O at 2.08, O at 2.11, O at 2.28 Å"}], "unpaired_electrons_tried_in_either_method": [1], "starts": {"HSE06": 2, "r²SCAN": 13}, "largest_force_ev_per_angstrom": 0.019, "relaxed_positions_of_atoms_that_moved_over_0.15_angstrom": {"Al16": [9.96, 7.99, 5.9], "Al21": [4.64, 0.92, 2.6], "Hf37": [10.7, 8.05, 0.68], "Hf39": [0.82, 0.54, 0.74], "Hf41": [7.58, 9.09, 4.45], "O50": [5.91, 0.35, 3.61], "O51": [8.37, 7.32, 5.07], "O63": [9.94, 10.01, 0.49], "O67": [0.29, 9.08, 9.84], "O68": [1.21, 6.79, 1.22], "O76": [7.4, 10.19, 0.34], "O102": [9.45, 9.48, 5.1], "O110": [8.36, 10.3, 3.02], "Na113": [6.08, 9.56, 2.17]}}]}